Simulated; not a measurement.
{"reaction": "[Zr(OH)₄(H₂O)₂] + C₉H₇NO ⇌ [Zr(C₉H₆NO)(OH)₃(H₂O)] + 2 H₂O", "what": "Exchange of hydroxide, oxide or water for C₉H₇NO, to give Zr(IV) with 1 × 8-hydroxyquinolinate, at a net charge of 0", "ligand": {"name": "8-hydroxyquinolinate", "as_a_neutral_molecule": "C₉H₇NO", "SMILES_without_its_movable_protons,_and_with_its_donors_numbered": "[O-:1]c1cccc2ccc[n:2]c12"}, "about": "An equilibrium in water at 25 °C and infinite dilution, of the sort that decides what wet etches, cleans and polishes dissolve and keep in solution. A complex here has one central atom, and is given in its lowest form found, with whatever number of bound waters that has. Ions and ligands are crossed to fill series, so many of these species would really precipitate, polymerise or react further, or form too slowly to be seen, and none of that is considered.", "series": ["Exchange of hydroxide, oxide or water for C₉H₇NO, to give M(IV) with 1 × 8-hydroxyquinolinate, at a net charge of 0", "Exchange of hydroxide, oxide or water for L, with a charge of 0, to give Zr(IV) with 1 × L, at a net charge of 0", "Exchange of hydroxide, oxide or water for C₉H₇NO, to give Zr(IV) with n × 8-hydroxyquinolinate, at a net charge of 0", "Exchange of hydroxide, oxide or water for C₉H₇NO, to give Zr(IV) with 1 × 8-hydroxyquinolinate, at a net charge of q"], "method": {"solvent": "There are two models of the water, both inside a continuum. The fuller one gives each solute 12 explicit outer waters, beyond any that are bound to its centre. The other has no outer waters. The continuum has no hydrogen bonds, and hydrates small or highly charged ions too weakly, so without outer waters a reaction that neutralises charge is often too favourable by many powers of ten.", "structures": "The learned potential OrbMol-v2, with a cheap continuum and corrections from DFT, searched the number of bound waters, the donors, the protons' places, the shape and the conformation. The lowest forms were then relaxed in B3LYP-D4 by PySCF, in C-PCM water with SMD's radii, with def2-SVP on H to F, def2-TZVP on heavier atoms (less the main groups' f functions), and diffuse functions on N, chalcogens and halogens. They were ranked by their free energy in ωB97M-V, the main method, less 8 kJ/mol for each bound water, which is our estimate of its gain from outer waters. The lowest was given outer waters, as were any close second and any likely form with one or two more bound waters, which may last only among outer ones. The lowest of those was then taken, by that method and the potential's vibrations, or by DFT's own where those were in doubt. It's used in every method. The model with no outer waters uses the form from which that cluster was begun, which needn't be its own lowest. Except under its clusters, a species is described below as it is with no outer waters.", "outer_waters": "The learned potential searched about 250 arrangements of the outer waters on that form, and B3LYP-D4 relaxed the whole of the likeliest cluster in which the solute keeps its protons and ligands. Its vibrations are from one-sided differences of DFT's forces, less the potential's estimate of their anharmonic error. A solute X has the chemical potential of X(H₂O)₁₂, less that of (H₂O)₁₂ at a twelfth of the liquid's concentration. One minimum so stands for the liquid's many arrangements. Bound waters may come off as it relaxes, which leaves more than 12 outer ones, and those further ones are subtracted at water's own chemical potential. The solute's conformation isn't searched again among the waters, so it may keep an inner hydrogen bond that they would really open. A free ligand, or an ion with only water's ligands, usually has the mean of two or three independent searches. Any CCSD(T) value with outer waters is ωB97M-V's, plus what CCSD(T) changes in the reaction without them, in which each proton is for this counted as H₃O⁺ less H₂O. There is none if a species has another form among the waters.", "free_energies": "All methods share the terms for nuclear motion: a rigid rotor with B3LYP-D4's unscaled harmonic vibrations, from differences of its forces, with Grimme's free-rotor entropy for modes under about 100 cm⁻¹. Small imaginary wavenumbers, which waters' nearly free turns often give, count as real. The terms include the spin's multiplicity and the symmetry number, which for a complex and its clusters is that of its donors on the nearest ideal polyhedron, halved if it's chiral and its ligand isn't. A linear complex has the whole molecule's, if that is larger. Other forms, conformers and orbital degeneracy aren't counted. Solutes are at 1 mol/L, and water is the pure liquid.", "stand_ins": "So it searched again, with a closed-shell element standing in for the centre, for the outer waters of [Zr(OH)₄(H₂O)₂], and for the outer waters of [Zr(C₉H₆NO)(OH)₃(H₂O)]. DFT relaxed both results with the real element, and the second was taken if it was clearly lower or a new form.", "energies": "Final energies are single points by PySCF, in the def2-TZVPD basis with density fitting, in SMD's continuum of water at 25 °C, with SMD18's radii for Br and I and at least 2 Å for each metal. Elements past Kr have def2's scalar-relativistic core potentials, and there is no other relativity, no spin–orbit coupling and no counterpoise correction. The second continuum is C-PCM, with 1.2 times the van der Waals radii (1.32 Å for H, and at least 2.4 Å for metals) and no surface tensions. The values in a vacuum are on the same structures. There most ions with two or more negative charges don't bind their last electrons, which only the basis holds in. ", "water": "With outer waters, a water molecule's chemical potential is the step from (H₂O)₁₂ to (H₂O)₁₃, by the means of about 16 searches of each. Without them, it's that of one molecule in the continuum, at 55.34 mol/L.", "properties": "Charges, spins and Wiberg's bond orders are of ωB97M-V's orbitals in SMD, in intrinsic atomic orbitals that are built on the free atoms' Hartree–Fock orbitals. The frontier levels are that calculation's too, where the lowest empty one is often a diffuse state, and the dipole is about the centre of mass.", "tests": "Of 464 species that were searched again with twice the starts, 13 came out over 14 kJ/mol lower with outer waters, which is 2.5 powers of ten in a constant, and 13 as much higher. The largest fall was 25 kJ/mol. Of 925 searches of outer waters on ions that had several, 1 ended over 25 kJ/mol above their middle one, or the lower of two. Such a stray is left out, but wouldn't be noticed in a complex with a ligand, which nearly always has only one. In 189 reactions with no outer waters, ωB97M-V/def2-QZVPPD was 2.9 kJ/mol from the main method on average (4.2% of their free energies' mean size). In 189 reactions with no outer waters, ωB97M-V by Psi4 was 0.9 kJ/mol from the main method on average (1.3% of their free energies' mean size).", "runs": "The runs below include those on rival forms, whose warnings needn't apply to the forms that are used."}, "results": [{"model": "with 12 outer waters", "equation": "[Zr(OH)₄(H₂O)₂] + C₉H₇NO ⇌ [Zr(C₉H₆NO)(OH)₃(H₂O)] + 2 H₂O", "known_error": "We found too few measured constants of this sort to check it. As a rough guide, this is the check of our binding constants. Against 553 binding constants that were measured, or follow from measured constants, ωB97M-V's values with 12 outer waters were 2.5 powers of ten off on average (50% of their mean size), with a mean error of +1.8.", "scatter": "Independent searches of one solute's outer waters scatter by about 6 kJ/mol, which here is a standard deviation of about 1.3 in the value.", "log₁₀ K of exchange": {"ωB97M-V": 9.5, "PBE0-D3(BJ)": 10.1, "r²SCAN-D4": 9.0}, "agreement": "The 3 methods agree in sign, and span 1.1, or 12% of ωB97M-V's value. They share the structures and the model of the water, whose errors aren't in that spread."}, {"model": "with no outer waters", "equation": "[Zr(OH)₄(H₂O)₂] + C₉H₇NO ⇌ [Zr(C₉H₆NO)(OH)₃(H₂O)] + 2 H₂O", "known_error": "We found too few measured constants of this sort to check it. As a rough guide, this is the check of our binding constants. Against 553 binding constants that were measured, or follow from measured constants, ωB97M-V's values with no outer waters were 9.3 powers of ten off on average (185% of their mean size), with a mean error of +9.3.", "log₁₀ K of exchange": {"ωB97M-V": 7.2, "PBE0-D3(BJ)": 8.0, "r²SCAN-D4": 7.4, "LC-ωPBE-D3(BJ)": 8.4}, "agreement": "The 4 methods agree in sign, and span 1.2, or 17% of ωB97M-V's value. They share the structures and the model of the water, whose errors aren't in that spread.", "in_another_continuum": {"ωB97M-V in C-PCM": 7.7}}], "free_energy's_parts_kJ_per_mol": {"ωB97M-V energy in a vacuum": -43.3, "ωB97M-V SMD solvation": 4.8, "B3LYP-D4 nuclear motion, with spin and symmetry": -2.7, "total with no outer waters": -41.2, "ωB97M-V change to the model with outer waters": -13.2, "total with 12 outer waters": -54.3}, "species": [{"species": "[Zr(OH)₄(H₂O)₂]", "spin": "singlet", "coordination_number": 6, "shape": "distorted octahedral", "opposite_each_other": ["H₂O and OH", "H₂O and OH", "OH and OH"], "bonds_to_the_centre": [{"donor": "OH", "B3LYP-D4_lengths_Å": [2.015, 2.015, 2.033, 2.061], "ωB97M-V_bond_orders": [0.83, 0.83, 0.79, 0.7]}, {"donor": "H₂O", "B3LYP-D4_lengths_Å": [2.362, 2.386], "ωB97M-V_bond_orders": [0.27, 0.25]}], "ωB97M-V_charges_e": {"Zr": 1.71, "H₂O, on average": 0.15, "OH, on average": -0.51}, "most_positive_proton": {"on": "O", "ωB97M-V_charge_e": 0.434, "B3LYP-D4_bond_length_Å": 0.97}, "ωB97M-V_levels_eV": {"highest filled": -10.62, "lowest empty": 0.563}, "ωB97M-V_dipole_D": 12.21, "ωB97M-V_SMD_solvation_energy_kJ_per_mol": -176.8, "B3LYP-D4_zero_point_energy_kJ_per_mol": 250.1, "symmetry_number": 2, "searched": {"relaxations by the learned potential": 264, "constitutions ranked by DFT": 14, "forms that DFT began to relax": 6}, "other_forms": [{"form": "[Zr(OH)₄(H₂O)]", "spin": "singlet", "shape": "trigonal bipyramidal", "donors": {"OH": 4, "H₂O": 1}, "free_energy_above_it_with_no_outer_waters_kJ_per_mol": {"ωB97M-V": 7.4, "PBE0-D3(BJ)": 0.7, "r²SCAN-D4": 7.3, "LC-ωPBE-D3(BJ)": 3.1}}, {"form": "[Zr(OH)₄(H₂O)₃]", "spin": "singlet", "shape": "capped octahedral", "donors": {"H₂O": 3, "OH": 4}, "free_energy_above_it_with_no_outer_waters_kJ_per_mol": {"ωB97M-V": 27.1, "PBE0-D3(BJ)": 32.0, "r²SCAN-D4": 24.3, "LC-ωPBE-D3(BJ)": 34.2}}], "its_clusters_with_outer_waters": [{"hydrogen_bonds_given_to_the_outer_waters": 7, "hydrogen_bonds_taken_from_them": 5, "ωB97M-V_charge_on_them_e": 0.01, "B3LYP-D4_bonds_to_the_centre_Å": {"OH": [2.018, 2.043, 2.054, 2.1], "H₂O": [2.294, 2.315]}, "ωB97M-V_chemical_potential_less_that_with_no_outer_waters_kJ_per_mol": -18.4}, {"hydrogen_bonds_given_to_the_outer_waters": 7, "hydrogen_bonds_taken_from_them": 4, "ωB97M-V_charge_on_them_e": 0.1, "B3LYP-D4_bonds_to_the_centre_Å": {"OH": [2.018, 2.028, 2.04, 2.074], "H₂O": [2.307, 2.366]}, "ωB97M-V_chemical_potential_less_that_with_no_outer_waters_kJ_per_mol": -4.7}, {"hydrogen_bonds_given_to_the_outer_waters": 8, "hydrogen_bonds_taken_from_them": 7, "ωB97M-V_charge_on_them_e": -0.05, "B3LYP-D4_bonds_to_the_centre_Å": {"OH": [2.003, 2.031, 2.077, 2.115], "H₂O": [2.304, 2.339]}, "ωB97M-V_chemical_potential_less_that_with_no_outer_waters_kJ_per_mol": -9.5}]}, {"species": "C₉H₇NO", "spin": "singlet", "the_ligands'_movable_protons_are_on": {"phenolic O": 1}, "most_positive_proton": {"on": "O", "ωB97M-V_charge_e": 0.407, "B3LYP-D4_bond_length_Å": 0.98}, "ωB97M-V_most_negative_donor's_charge_e": -0.56, "ωB97M-V_levels_eV": {"highest filled": -8.234, "lowest empty": 0.318}, "ωB97M-V_dipole_D": 4.21, "ωB97M-V_SMD_solvation_energy_kJ_per_mol": -22.0, "B3LYP-D4_zero_point_energy_kJ_per_mol": 367.7, "symmetry_number": 1, "searched": {"relaxations by the learned potential": 132, "constitutions ranked by DFT": 2, "forms that DFT began to relax": 4}, "its_clusters_with_outer_waters": [{"hydrogen_bonds_given_to_the_outer_waters": 1, "hydrogen_bonds_taken_from_them": 3, "ωB97M-V_charge_on_them_e": -0.1, "ωB97M-V_chemical_potential_less_that_with_no_outer_waters_kJ_per_mol": 27.9}, {"hydrogen_bonds_given_to_the_outer_waters": 1, "hydrogen_bonds_taken_from_them": 4, "ωB97M-V_charge_on_them_e": -0.1, "ωB97M-V_chemical_potential_less_that_with_no_outer_waters_kJ_per_mol": 25.1}, {"hydrogen_bonds_given_to_the_outer_waters": 1, "hydrogen_bonds_taken_from_them": 3, "ωB97M-V_charge_on_them_e": -0.1, "ωB97M-V_chemical_potential_less_that_with_no_outer_waters_kJ_per_mol": 20.0}]}, {"species": "[Zr(C₉H₆NO)(OH)₃(H₂O)]", "spin": "singlet", "coordination_number": 6, "shape": "distorted octahedral", "opposite_each_other": ["H₂O and OH", "OH and phenolic O of C₉H₆NO", "OH and ring N of C₉H₆NO"], "bonds_to_the_centre": [{"donor": "phenolic O of C₉H₆NO", "B3LYP-D4_lengths_Å": [2.111], "ωB97M-V_bond_orders": [0.56]}, {"donor": "ring N of C₉H₆NO", "B3LYP-D4_lengths_Å": [2.417], "ωB97M-V_bond_orders": [0.3]}, {"donor": "OH", "B3LYP-D4_lengths_Å": [2.005, 2.007, 2.021], "ωB97M-V_bond_orders": [0.87, 0.84, 0.82]}, {"donor": "H₂O", "B3LYP-D4_lengths_Å": [2.376], "ωB97M-V_bond_orders": [0.26]}], "ωB97M-V_charges_e": {"Zr": 1.69, "C₉H₆NO": -0.42, "H₂O": 0.16, "OH, on average": -0.47}, "most_positive_proton": {"on": "O", "ωB97M-V_charge_e": 0.435, "B3LYP-D4_bond_length_Å": 0.971}, "ωB97M-V_levels_eV": {"highest filled": -8.041, "lowest empty": 0.036}, "ωB97M-V_dipole_D": 11.3, "ωB97M-V_SMD_solvation_energy_kJ_per_mol": -132.4, "B3LYP-D4_zero_point_energy_kJ_per_mol": 498.9, "symmetry_number": 0.5, "searched": {"relaxations by the learned potential": 176, "constitutions ranked by DFT": 31, "forms that DFT began to relax": 9}, "other_forms": [{"form": "[Zr(C₉H₇NO)(OH)₄(H₂O)]", "spin": "singlet", "shape": "octahedral", "donors": {"phenolic O of C₉H₇NO": 1, "H₂O": 1, "OH": 4}, "the_ligands'_movable_protons_are_on": {"ring N": 1}, "free_energy_above_it_with_no_outer_waters_kJ_per_mol": {"ωB97M-V": 32.6, "PBE0-D3(BJ)": 27.7, "r²SCAN-D4": 21.6, "LC-ωPBE-D3(BJ)": 32.0}}, {"form": "[Zr(C₉H₆NO)(OH)₃(H₂O)₂]", "spin": "singlet", "shape": "octahedral", "donors": {"phenolic O of C₉H₆NO": 1, "H₂O": 2, "OH": 3}, "free_energy_above_it_with_no_outer_waters_kJ_per_mol": {"ωB97M-V": 34.7, "PBE0-D3(BJ)": 30.3, "r²SCAN-D4": 27.7, "LC-ωPBE-D3(BJ)": 36.5}}], "B3LYP-D4_harmonic_wavenumbers_cm⁻¹": "48 58 81 102 105 127 137 145 153 160 174 184 191 198 204 244 271 276 296 312 347 358 384 425 451 486 499 502 523 545 564 576 592 611 632 663 761 777 813 816 868 917 922 985 1013 1030 1060 1080 1120 1143 1180 1244 1256 1308 1363 1409 1439 1444 1501 1542 1569 1629 1637 1660 3182 3193 3196 3203 3204 3219 3752 3831 3832 3838 3852", "B3LYP-D4_atoms_Å": "Zr 0.000 0.000 0.000; O 0.002 0.018 -2.111; C -0.935 0.610 -2.846; C -0.967 0.604 -4.235; C -2.005 1.271 -4.930; C -3.013 1.945 -4.266; C -3.015 1.973 -2.845; C -3.992 2.633 -2.055; C -3.898 2.598 -0.678; C -2.829 1.899 -0.074; N -1.901 1.271 -0.782; C -1.974 1.301 -2.144; H -0.182 0.080 -4.785; H -2.001 1.248 -6.023; H -3.809 2.458 -4.811; H -4.811 3.163 -2.548; H -4.634 3.097 -0.045; H -2.738 1.857 1.014; O -1.554 -1.730 -0.488; O 1.381 -1.461 0.200; O 1.154 1.617 0.270; O -0.938 0.005 1.774; H 1.691 2.069 -0.396; H -1.374 -2.273 -1.272; H 1.270 -2.412 0.062; H -1.866 -0.006 2.043; H -1.762 -2.352 0.227", "its_clusters_with_outer_waters": [{"hydrogen_bonds_given_to_the_outer_waters": 5, "hydrogen_bonds_taken_from_them": 6, "ωB97M-V_charge_on_them_e": -0.07, "B3LYP-D4_bonds_to_the_centre_Å": {"phenolic O of C₉H₆NO": [2.174], "ring N of C₉H₆NO": [2.389], "OH": [2.004, 2.014, 2.04], "H₂O": [2.276]}, "ωB97M-V_chemical_potential_less_that_with_no_outer_waters_kJ_per_mol": -17.7}], "the_first_cluster's_B3LYP-D4_atoms_Å": "Zr 0.000 0.000 0.000; O 0.380 0.129 -2.136; C -0.500 0.676 -2.978; C -0.278 0.841 -4.337; C -1.276 1.426 -5.157; C -2.488 1.844 -4.641; C -2.749 1.688 -3.253; C -3.957 2.076 -2.616; C -4.112 1.874 -1.259; C -3.061 1.286 -0.522; N -1.920 0.918 -1.086; C -1.748 1.104 -2.427; H 0.670 0.514 -4.767; H -1.073 1.544 -6.224; H -3.252 2.292 -5.280; H -4.753 2.530 -3.210; H -5.030 2.161 -0.742; H -3.159 1.117 0.552; O -1.164 -1.869 -0.578; O 1.687 -1.108 0.296; O 0.690 1.876 0.247; O -0.975 -0.066 1.750; H 1.077 2.430 -0.469; H -1.354 -2.132 -1.517; H 1.796 -2.003 -0.096; H -1.549 0.571 2.230; H -0.959 -2.699 -0.075; O 1.801 3.415 -1.809; H 1.096 3.606 -2.447; H 2.284 2.643 -2.194; O -0.272 -2.371 3.064; H 0.695 -2.204 3.138; H -0.609 -1.540 2.642; O -1.073 3.596 1.355; H -0.557 4.282 1.803; H -0.399 2.974 0.964; O 2.934 1.034 -2.617; H 3.418 0.774 -1.795; H 2.033 0.655 -2.478; O -1.544 -2.596 -3.148; H -0.569 -2.630 -3.305; H -1.849 -3.512 -3.227; O 1.742 -3.693 -0.747; H 1.012 -3.971 -0.144; H 2.488 -4.282 -0.562; O -0.410 -3.978 0.923; H -0.368 -3.467 1.783; H -0.996 -4.734 1.076; O 4.003 0.208 -0.212; H 3.181 -0.304 0.011; H 4.700 -0.459 -0.299; O 3.490 -1.182 -4.309; H 3.426 -0.350 -3.793; H 2.731 -1.703 -3.966; O 2.438 -1.726 2.837; H 2.669 -0.915 3.314; H 2.211 -1.430 1.918; O 1.188 -2.318 -3.118; H 0.973 -1.430 -2.745; H 1.420 -2.860 -2.332; O -2.475 1.920 2.985; H -2.209 2.061 3.906; H -1.984 2.607 2.465"}], "run_times": ["a search by a learned potential (OrbMol-v2, with a cheap continuum), with single points by B3LYP-D4 in C-PCM water in PySCF, 3 runs (3 to 21 atoms): 18 to 189 s each on 8 vCPUs (AMD EPYC).", "relaxation of the likeliest forms by B3LYP-D4 in C-PCM water, in PySCF, 2 runs (18 atoms): 138 to 296 s each on 8 vCPUs (AMD EPYC, Intel Xeon).", "a search by a learned potential (OrbMol-v2, with a cheap continuum), with single points and forces by B3LYP-D4 in C-PCM water in PySCF, 2 runs (21 to 36 atoms): 198 to 2,231 s each on 8 vCPUs (Intel Xeon).", "relaxation of the likeliest forms by B3LYP-D4 in C-PCM water, in PySCF (3 atoms): 17 s on 4 vCPUs (AMD EPYC).", "vibrations by B3LYP-D4 in C-PCM water, in PySCF, 2 runs (3 to 12 atoms): 5 to 289 s each on 4 vCPUs (AMD EPYC).", "def2-TZVPD single points in PySCF, in four functionals in SMD water, and in ωB97M-V also in C-PCM and a vacuum, 7 runs (3 to 18 atoms): 11 to 536 s each on 4 vCPUs (AMD EPYC).", "vibrations by B3LYP-D4 in C-PCM water, in PySCF, 6 runs (15 to 30 atoms): 212 to 1,962 s each on 16 vCPUs (AMD EPYC).", "a search for forms with more bound waters by a learned potential (OrbMol-v2, with a cheap continuum), with single points by B3LYP-D4 in C-PCM water in PySCF, 2 runs (21 to 33 atoms): 81 to 257 s each on 8 vCPUs (AMD EPYC, Intel Xeon).", "a search of outer waters by a learned potential (OrbMol-v2, with a cheap continuum), 7 runs (51 to 63 atoms): 812 to 1,448 s each on 32 vCPUs (AMD EPYC, Intel Xeon).", "relaxation with outer waters by B3LYP-D4 in C-PCM water, in PySCF, 9 runs (51 to 54 atoms): 560 to 936 s each on 16 vCPUs (AMD EPYC, Intel Xeon).", "a search of outer waters by a learned potential (OrbMol-v2, with a cheap continuum), with a closed-shell stand-in for the centre, 4 runs (51 to 63 atoms): 748 to 1,561 s each on 32 vCPUs (AMD EPYC, Intel Xeon).", "vibrations with outer waters by B3LYP-D4 in C-PCM water, in PySCF, 16 runs (51 to 63 atoms): 1,407 to 3,810 s each on 32 vCPUs (AMD EPYC, Intel Xeon).", "def2-TZVPD single points in PySCF, in three functionals in SMD water, 3 runs (51 atoms): 867 to 1,027 s each on 16 vCPUs (AMD EPYC, Intel Xeon).", "def2-TZVPD single points in PySCF, in three functionals in SMD water, 4 runs (54 to 63 atoms): 693 to 2,039 s each on 32 vCPUs (AMD EPYC).", "relaxation of the likeliest forms by B3LYP-D4 in C-PCM water, in PySCF (33 atoms): 1,607 s on 16 vCPUs (AMD EPYC).", "def2-TZVPD single points in PySCF, in four functionals in SMD water, and in ωB97M-V also in C-PCM and a vacuum, 4 runs (27 to 30 atoms): 893 to 1,737 s each on 8 vCPUs (AMD EPYC, Intel Xeon).", "relaxation with outer waters by B3LYP-D4 in C-PCM water, in PySCF, 2 runs (63 atoms): 1,079 to 1,960 s each on 32 vCPUs (AMD EPYC)."]}